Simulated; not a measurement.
{"material": "amorphous Si₃₀Zr₂₇Hf₂₄Al₁₉ oxynitride with 31% N", "nominal_atomic_percent": {"Al": 7.17, "Hf": 9.06, "N": 19.3, "O": 42.96, "Si": 11.32, "Zr": 10.19}, "how_its_cells_were_made": "The learned potential PET-MAD-S 1.6 cooled 6 melts of about 98 atoms (starting temperature 4300 to 4500 K) at 95 to 99 K/ps, with its pressure corrected to DFT's, to 45% of their starting temperature, and then to 300 K in a few ps. VASP, in r²SCAN+rVV10 without spin, then relaxed each glass's atoms and volume at 0 K. Springs kept the hot anions from pairing. So fast a quench leaves more disorder than a real glass has, and the composition may really crystallise or unmix.", "cell": "Number 2 of 6. One cell's values scatter about the glass's.", "atoms_in_the_cell": {"Al": 7, "Hf": 9, "N": 19, "O": 42, "Si": 11, "Zr": 10}, "structure": {"method": "A learned potential's quench, last relaxed in r²SCAN+rVV10 by our DFT code.", "cubic_cell_side_angstrom": 10.531, "positions_angstrom": {"Al": [[5.79, 6.25, 1.53], [2.09, 9.84, 1.85], [10.35, 3.23, 2.92], [3.31, 9.96, 9.7], [8.27, 8.42, 0.87], [3.24, 9.09, 5.75], [2.25, 6.38, 4.9]], "Hf": [[5.77, 6.2, 4.86], [3.67, 3.51, 5.08], [3.18, 2.66, 9.19], [8.93, 9.81, 8.25], [5.3, 7.5, 8.56], [8.14, 6.2, 6.94], [6.3, 1.01, 8.89], [0.54, 7.1, 2.56], [0.37, 4.77, 0.36]], "N": [[5.75, 3.98, 5.25], [4.68, 1.62, 4.67], [5.28, 7.09, 3.05], [9.69, 1.22, 6.64], [0.21, 6.67, 4.68], [0.86, 9.19, 3.01], [1.26, 6.77, 0.63], [3.91, 9.33, 4.12], [5.14, 2.91, 9.21], [4.97, 10.46, 10.07], [6.68, 1.62, 0.62], [2.6, 0.92, 2.9], [10.03, 5.0, 6.97], [0.56, 9.54, 7.77], [0.0, 1.57, 3.9], [9.38, 8.78, 9.95], [6.85, 9.56, 7.94], [7.74, 1.91, 4.69], [8.39, 1.17, 9.06]], "O": [[6.94, 4.58, 10.3], [7.54, 6.75, 0.96], [9.41, 5.69, 9.96], [6.78, 7.85, 5.7], [7.7, 4.13, 7.68], [2.55, 7.03, 3.28], [3.23, 8.27, 9.2], [3.52, 2.44, 0.76], [3.44, 8.71, 1.59], [6.96, 9.45, 1.14], [9.8, 3.15, 10.05], [5.98, 6.05, 7.02], [9.17, 7.97, 6.88], [4.62, 8.87, 6.83], [3.02, 3.59, 3.17], [2.84, 0.77, 8.52], [8.74, 3.05, 2.19], [7.81, 5.62, 4.99], [9.19, 8.21, 2.4], [0.04, 5.05, 2.29], [3.84, 5.71, 5.23], [1.77, 10.01, 0.12], [3.43, 3.59, 7.24], [7.36, 6.79, 8.85], [9.35, 0.2, 1.78], [6.39, 4.59, 2.41], [1.05, 2.86, 1.6], [1.29, 6.57, 8.49], [9.73, 4.0, 4.43], [5.21, 7.2, 10.51], [2.13, 4.4, 9.78], [2.16, 7.77, 6.01], [1.61, 4.74, 5.48], [1.68, 10.23, 5.42], [6.1, 1.88, 7.0], [2.11, 2.02, 5.48], [0.99, 2.8, 8.08], [5.15, 0.39, 2.32], [4.35, 5.14, 0.96], [6.4, 10.37, 5.34], [9.3, 9.95, 4.53], [4.09, 5.84, 8.53]], "Si": [[1.53, 1.02, 4.31], [4.23, 0.39, 3.61], [5.9, 0.08, 0.95], [9.24, 1.13, 4.98], [2.57, 2.51, 2.07], [7.84, 5.89, 10.13], [6.23, 1.48, 5.39], [3.91, 8.03, 2.98], [6.25, 9.2, 6.4], [10.47, 5.11, 5.34], [9.79, 9.69, 2.92]], "Zr": [[7.57, 3.86, 3.91], [0.18, 8.53, 5.76], [9.29, 2.88, 8.04], [5.63, 4.07, 7.48], [3.22, 6.36, 10.31], [5.59, 3.44, 0.72], [0.8, 8.29, 9.54], [1.21, 0.92, 7.17], [1.57, 4.86, 7.67], [8.73, 1.7, 0.62]]}}, "density": {"method": "The volume that VASP's r²SCAN+rVV10 gave after the learned potential's quench.", "known_error": "It was 4% from the measured density (root mean square) in 45 oxide glasses and dense films.", "g_per_cm3": 5.62}, "thermal_conductivity": {"method": "Calculated by the harmonic theory of Allen and Feldman, in r²SCAN+rVV10 without spin, by our plane-wave PAW DFT code. That relaxed the cell's atoms again at its volume, to 0.003 eV/Å, and found its force constants by perturbation theory, at 500 eV and Γ. They were interpolated to 4×4×4 wavevectors, with the long-ranged forces of the Born charges. A mode's diffusivity sums its couplings to the others by the heat flux, and we gave that sum's delta function a Gaussian's standard deviation of 1.4 meV, which is four spacings of the lower half of the modes. The modes have Bose–Einstein statistics, and the structure is frozen at every temperature. Anharmonicity, the long free paths of sound waves, any electrons' heat and a film's interfaces are left out.", "known_error": "It usually reads low, and it failed its check on films. For about 55 bulk oxide glasses at room temperature, it gave a median 0.8 of the measured value, and 0.65 to 1.1 for eight in ten. About a quarter of those were measured as diffusivities, which we multiplied by our own heat capacities. For 19 oxide and nitride films the median was 0.8 too, but that range was 0.5 to 1.6, and it predicted the changes between one laboratory's films no better than assuming none. In–Zn and In–Ga–Zn oxides read 0.45 to 0.75, and no oxide of Hf or Zr could be checked. Other temperatures are nearly unchecked, and the cold values can be much lower still, as Si₃N₄'s was at 100 K.", "at_300_k_w_per_m_k": 0.92, "along_x_y_and_z_at_300_k_w_per_m_k": [0.967, 0.902, 0.891], "by_temperature_w_per_m_k": {"100 K": 0.41, "150 K": 0.599, "200 K": 0.741, "250 K": 0.845, "300 K": 0.92, "400 K": 1.02, "500 K": 1.07, "600 K": 1.11}}, "dielectric_response": {"method": "Perturbation theory in r²SCAN+rVV10 by our DFT code, on a shifted 2×2×2 mesh, with the ions' part from the harmonic modes at Γ. One soft mode can dominate that part in a cell.", "known_error": "These weren't themselves checked against measurements. In 356 oxide cells both constants were a median 2% above those of a method in VASP, whose static constant erred by about 25% against measured oxides. That one was 1.6 to 1.8 times too high for five of nine films with much La or Zr, and only 0.4 to 0.6 of the four highest measured constants, those of Nb₂O₅, SrTa₂O₆, LaLuO₃ and a bismuth borate.", "electronic_dielectric_constant": 4.48, "static_dielectric_constant": 17.7, "mean_born_charges_e": {"Al": 3.0, "Hf": 4.72, "N": -2.83, "O": -2.31, "Si": 3.45, "Zr": 4.94}}, "run_times": ["r²SCAN+rVV10 relaxation, perturbation theory with a field and Allen–Feldman sums in our DFT code (98 atoms): 525 s on 16 vCPUs (AMD EPYC)."]}